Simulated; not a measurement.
{"formula": "Ru2GaAs", "space_group": "P4/mmm", "property": "Bader charges", "method": {"name": "r²SCAN, with Bader's analysis of the density", "program": "our DFT code", "known_error": "In our tests on over 100 crystals, our DFT code's and VASP's mean charges of an element differed by 0.01 e in the median, and by about 0.3 e at most, in perchlorates, where our DFT code's match a calculation with all the electrons."}, "notes": ["A Bader charge is not an oxidation state: in a salt it's usually smaller, and in an alloy it also counts how the atoms share the space.", "Our own script averages the atoms' charges, and gives any maximum of the density on a bond between two like atoms of a non-metal or metalloid to those atoms.", "Electrons between the atoms, as in an electride, count as an atom's unless the density has a maximum there."], "values": {"mean_charges_e": {"Ru": -0.31, "Ga": 0.55, "As": 0.07}, "mean_basin_volumes_Å3": {"Ru": 15.2, "Ga": 11.2, "As": 13.2}}, "structure": {"cell": {"a": 3.01, "c": 6.052}, "sites": [["Ru", "2g", 0, 0, 0.2558], ["Ga", "1c", 0.5, 0.5, 0], ["As", "1d", 0.5, 0.5, 0.5]], "relaxed_in": "r²SCAN", "starting_structure": "a calculated one from the Alexandria database"}, "ground_state": {"method": "r²SCAN", "program": "our DFT code", "energy_above_hull_meV_per_atom": 98, "magnetic_order": "none"}, "run_times": {"this_property": ["Our DFT code, r²SCAN single point with Bader charges (4 atoms, 3,872 k-points): 24 s on 4 vCPUs (Intel Xeon)."]}}